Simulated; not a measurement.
{"formula": "CsNp2F8", "space_group": "C2/m", "property": "Bader charges", "method": {"name": "r²SCAN+U (U = 1 eV on Np), with Bader's analysis of the density", "program": "our DFT code", "known_error": "In our tests on over 100 crystals, our DFT code's and VASP's mean charges of an element differed by 0.01 e in the median, and by about 0.3 e at most, in perchlorates, where our DFT code's match a calculation with all the electrons."}, "notes": ["A Bader charge is not an oxidation state: in a salt it's usually smaller, and in an alloy it also counts how the atoms share the space.", "Our own script averages the atoms' charges, and gives any maximum of the density on a bond between two like atoms of a non-metal or metalloid to those atoms.", "Electrons between the atoms, as in an electride, count as an atom's unless the density has a maximum there.", "The values leave out spin–orbit coupling.", "The remaining notes are on the crystal's structure and ground state.", "The ground state's moments on neptunium are the spins alone, without the orbital moments that spin–orbit coupling brings. The real moments on neptunium, and their order, may be quite different, or they may vanish.", "r²SCAN+U can choose the wrong magnetic order, or give one to a crystal that really has none."], "caution": "The crystal's structure or ground state is in some doubt; see the notes after the results.", "structure": {"cell": {"a": 7.266, "b": 11.243, "c": 4.523, "beta": 98.07}, "sites": [["Cs", "2a", 0, 0, 0], ["Np", "4h", 0, 0.3242, 0.5], ["F", "4g", 0, 0.2751, 0], ["F", "4i", 0.4064, 0, 0.2458], ["F", "8j", 0.1894, 0.1508, 0.5647]], "relaxed_in": "r²SCAN+U (U = 1 eV on Np)", "starting_structure": "a calculated one from the Alexandria database"}, "values": {"mean_charges_e": {"Cs": 0.94, "Np": 2.66, "F": -0.78}, "mean_basin_volumes_Å3": {"Cs": 32.0, "Np": 16.7, "F": 14.7}}, "ground_state": {"method": "r²SCAN+U", "program": "our DFT code", "energy_above_hull_meV_per_atom": 12, "magnetic_order": "ferromagnetic", "kind_of_order_is_decided_in_this_method": false}, "notes_on_the_results": {"notes": ["The remaining notes are on the crystal's structure and ground state.", "The magnetic order is undecided, since the lowest states are too close to rank with confidence.", "An order of the f orbitals strains the crystal by up to 0.2% and shifts atoms by up to 0.02 Å, which is averaged out in the structure that is given.", "The ground state's Fermi level lies about 0.1 eV above a gap of about 0.9 eV, with 1 electron between them for every 11 atoms, and about 0.1 eV below a gap of about 1.5 eV, with 1 hole between them for every 11 atoms.", "The crystal comes out as a metal with its U, which suits insulators: a U favours moments, and an order of charges or orbitals that would open a gap can be missed."]}, "run_times": {"this_property": ["Our DFT code, r²SCAN+U single point with Bader charges (11 atoms, 528 k-points, spin-polarised): 1.8 min on 16 vCPUs (AMD EPYC)."]}}